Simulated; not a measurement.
{"formula": "GdRu2Ge2", "space_group": "I4/mmm", "property": "surface energy and work function", "of": {"face": "(1 0 1)", "termination": "Ge, with Ru at 0.46 Å beneath it as cut"}, "method": {"name": "r²SCAN on a slab", "program": "dft", "known_error": "In our r²SCAN tests on four faces of Fe and Ni, work functions were 0.25 to 1.0 eV too low, and Fe's mean surface energy matched measurement; other magnets' are untested."}, "notes": ["The slab was started in the crystal's magnetic order, and no other was tried at the face.", "The surface stress is rough: in our test on one face of a metal, it went from 0.8 to 1.9 N/m with the mesh and the thickness.", "The moments are sizes, for each element's outermost atoms, however deep those lie. Each is within a sphere whose radius is about 0.4 of its atom's shortest bond, so a change in that bond at the face changes the value by that alone.", "The slab is bare and stoichiometric. A learned potential (PET-OMat, with Tb for Gd) chose its cut and starting positions, from which r²SCAN relaxed it. A reconstruction may have been missed, and no other thickness was tried.", "The remaining notes are on the crystal's structure and ground state.", "r²SCAN can choose the wrong magnetic order in a metal."], "caution": "The crystal's structure or ground state is in some doubt; see the notes after the results.", "values": {"surface_energy_J_per_m2": 1.95, "work_function_eV": 4.69, "tensile_surface_stress_averaged_over_directions_N_per_m": 1.7, "outer_atoms_move_out_from_slab_middle_A": {"Ge": 0.02}, "moment_within_spheres_of_topmost_atoms_μB": {"Gd": 7.08}, "their_moment_within_spheres_in_the_crystal_μB": {"Gd": 7.11}}, "structure": {"cell": {"a": 4.251, "c": 9.854}, "sites": [["Gd", "2a", 0, 0, 0], ["Ru", "4d", 0, 0.5, 0.25], ["Ge", "4e", 0, 0, 0.3682]], "relaxed_in": "r²SCAN", "starting_structure": "a calculated one from the Open Quantum Materials Database", "slab": {"atoms": 15, "thickness_A": 11.7, "surface_cell": {"a": 4.25, "b": 5.77, "gamma": 111.6}}}, "ground_state": {"method": "r²SCAN", "program": "dft", "energy_above_hull_meV_per_atom": 0, "magnetic_order": "ferromagnetic", "kind_of_order_is_decided_in_this_method": false}, "notes_on_the_results": {"notes": ["The cut breaks 17.5 Gd–Ge (3.27 Å), 8.8 Gd–Ru (3.25 Å), 8.8 Ru–Ge (2.42 Å), 8.8 Ru–Ru (3.01 Å) and 4.4 Ge–Ge (2.60 Å) bonds per nm², for the two new faces together.", "Another cut of this face gives 2.03 J/m².", "The remaining notes are on the crystal's structure and ground state.", "The magnetic order is undecided, since the lowest states are too close to rank with confidence."]}, "run_times": {"this_property": ["The learned potential PET-OMat, first guess at the structure, which DFT may not use (5 atoms): 8 s on 4 vCPUs (AMD EPYC).", "The learned potential PET-OMat, screening and relaxations of candidate slabs, 3 runs (at most 96 atoms): from 30 s (1 face) to 2.2 min (12 faces) on 16 vCPUs, summing to 3.5 min.", "r²SCAN relaxation in a fixed cell, 5 runs (spin-polarised, cell with vacuum): from 36 s (15 atoms, 81 k-points, 5 steps) to 4.7 min (30 atoms, 36 k-points, 5 steps) on 16 vCPUs (Intel Xeon), summing to 8.9 min.", "r²SCAN single point, 9 runs (spin-polarised): from 23 s (5 atoms, 2,366 k-points) to 6.0 min (30 atoms, 78 k-points, cell with vacuum) on 16 vCPUs (Intel Xeon), summing to 17 min.", "r²SCAN single point (5 atoms, 2,275 k-points, spin-polarised): 2.1 min on 4 vCPUs (Intel Xeon).", "Together these used 8.0 vCPU-hours.", "These runs were for 5 cuts of its faces together."]}}